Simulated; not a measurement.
{"formula": "NiCu2", "space_group": "Cm", "property": "relaxed structure and formation energy", "method": {"name": "r²SCAN", "program": "dft", "known_error": "On magnetic metals in our tests, it missed measured formation enthalpies by 0.08 eV per atom and volumes by 2% on average. Its competing phases and elements may have used any of our builds. Put on one zero, their energies agreed within 0.13 meV per atom in nine of ten, but about one magnetic run in fifty ended in another state."}, "notes": ["A learned potential took the relaxation's first steps, and DFT finished it. No distortion of lower symmetry was looked for, except any that an order of spins or orbitals brings, so the crystal may be unstable against one.", "The hull is built from a list of measured and predicted phases of these elements, in the same method. Most of those were relaxed by a learned potential and then loosely by DFT, which in a few left the potential's cell as it was.", "In our tests the cohesive energies of 22 transition metals missed by 0.4 eV per atom on average, and a compound carries its elements' errors in proportion.", "The states at the Fermi level are averaged over about 0.1 eV.", "A label such as Ni1 counts that element's sites, in the structure's order.", "The formation energy is relative to ferromagnetic fcc Ni and fcc Cu."], "caution": "Some of these results are doubtful; see the notes after them.", "structure": {"cell": {"a": 9.303, "b": 2.489, "c": 5.963, "beta": 106.02}, "sites": [["Ni", "2a", 0, 0, 0], ["Ni", "2a", 0.3386, 0, 0.6753], ["Cu", "2a", 0.0584, 0, 0.6164], ["Cu", "2a", 0.3925, 0, 0.2818], ["Cu", "2a", 0.6697, 0, 0.3375], ["Cu", "2a", 0.7239, 0, 0.9476]], "relaxed_in": "r²SCAN", "before_relaxation": {"source": "a calculated one from the Alexandria database", "space_group": "Cm", "cell": {"a": 9.423, "b": 2.522, "c": 6.038, "beta": 105.96}, "sites": [["Ni", "2a", 0, 0, 0], ["Ni", "2a", 0.3377, 0, 0.6745], ["Cu", "2a", 0.0579, 0, 0.6167], ["Cu", "2a", 0.3924, 0, 0.282], ["Cu", "2a", 0.6692, 0, 0.3372], ["Cu", "2a", 0.7239, 0, 0.9478]]}}, "values": {"formation_energy_eV_per_atom": 0.042, "energy_above_hull_meV_per_atom": 42, "cohesive_energy_eV_per_atom": 4.11, "band_gap_eV": 0.0, "states_at_fermi_level_per_eV_per_atom": 0.53, "unenhanced_sommerfeld_coefficient_mJ_per_K2_per_mol_of_atoms": 1.26, "density_g_per_cm3": 9.3, "volume_Å3_per_atom": 11.06, "magnetic_order": "ferromagnetic", "kind_of_order_is_decided_in_this_method": false, "net_moment_μB_per_formula_unit": 0.21, "dimensions_of_bonding": 3, "is_polar": true, "nearest_neighbours_Å": {"Ni–Ni": 2.44, "Cu–Cu": 2.48}, "neighbours": {"Ni1": "4 Ni (2 at 2.44 and 2 at 2.49 Å) and 8 Cu at 2.49 to 2.52 Å [anticuboctahedron]", "Ni2": "4 Ni (2 at 2.44 and 2 at 2.49 Å) and 8 Cu at 2.50 to 2.53 Å [anticuboctahedron]", "Cu1": "8 Cu (2 at 2.48, 4 at 2.49 and 2 at 2.52 Å) and 4 Ni (1 at 2.49, 2 at 2.50 and 1 at 2.53 Å) [anticuboctahedron]", "Cu2": "9 Cu at 2.49 to 2.52 Å and 3 Ni (2 at 2.51 and 1 at 2.53 Å) [anticuboctahedron]", "Cu3": "8 Cu (2 at 2.49, 2 at 2.51 and 4 at 2.52 Å) and 4 Ni at 2.52 Å [anticuboctahedron]", "Cu4": "7 Cu at 2.48 to 2.51 Å and 5 Ni (1 at 2.50, 2 at 2.51 and 2 at 2.52 Å) [anticuboctahedron]"}, "lowest_mixture_of_other_formulas": [{"formula": "Cu", "share_of_atoms": 0.667}, {"formula": "Ni", "share_of_atoms": 0.333}], "energy_above_that_mixture_meV_per_atom": 42}, "notes_on_the_results": {"notes": ["Another state ties with parallel spins, which are shown by convention.", "Another structure of this formula, one from Alexandria in space group P-3m1, lies 21 meV per atom below the crystal. That structure has a formation energy of 0.021 eV per atom and 11.0 Å³ per atom, and is listed with 3 atoms in its primitive cell. On its own mesh of k-points, that structure's gap is zero in r²SCAN.", "The magnetic order is undecided, since the lowest states are too close to rank with confidence. DFT often gives a metal weak moments that the real one lacks, so this one's may not be real."]}, "run_times": {"relaxation_and_ground_state": ["The learned potential PET-OMat, first guess at the structure, which DFT may not use (6 atoms): 12 s on 4 vCPUs (AMD EPYC).", "r²SCAN single point, 9 runs (6 atoms): from 18 s (144 k-points, spin-polarised) to 64 s (1,600 k-points) on 4 vCPUs (Intel Xeon), summing to 5.4 min.", "r²SCAN single point, 15 runs (spin-polarised): from 19 s (12 atoms, 240 k-points, light settings) to 95 s (12 atoms, 324 k-points, light settings) on 16 vCPUs, summing to 11 min.", "r²SCAN relaxation, 4 runs (spin-polarised): from 36 s (6 atoms, 648 k-points, 6 steps) to 72 s (12 atoms, 800 k-points, 4 steps) on 16 vCPUs (Intel Xeon), summing to 4.0 min.", "r²SCAN single point with band energies, 2 runs (6 atoms, 1,600 k-points, spin-polarised): 1.7 min (bands at 437 k-points) and 1.8 min (bands at 436 k-points) on 16 vCPUs.", "Together these used 5.3 vCPU-hours."]}}